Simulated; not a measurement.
{"what": "The passage of one Re atom through monolayer 1T-TiS₂ with one S vacancy in the upper face.", "series": ["Metals through monolayer 1T-TiS₂ with one S vacancy in the upper face (the metal changes)", "Re through openings in monolayer 1T-TiS₂ (the opening changes)", "Re through sheets with one chalcogen vacancy in the upper face (the sheet changes)"], "method": "Plane-wave PAW DFT in our DFT code, with a smooth cutoff about 420 eV, Gaussian smearing of 0.05 eV, a dipole correction and a search for lower electronic states at each minimum and top. Structures, and every value that names no other method, are from r²SCAN+rVV10 on a shifted 2×2 k-mesh, at its own lattice constant. The values of HSE06+rVV10, rev-vdW-DF2, RPBE are single points at those structures, and not their own minima or saddles. HSE06's rVV10 has our DFT code's own fitted damping. RPBE has no dispersion. Each value under energies includes the change that r²SCAN+rVV10 gave on a shifted 4×4 k-mesh. The periodic cell is neutral, with one guest, and the sheet free-standing, with no substrate, metal film or field. Energies are static, with no zero-point or thermal terms, and with collinear spin and no spin–orbit coupling.", "search": "The learned potential PET-MAD-S 1.6 proposed the structures: it dropped the atom on up to ten spots of each face (or of one, where they're alike) and put it at 16 random places in the sheet, all within 2.6 Å of the defect's middle, and relaxed 14 ways through, of which 3 had their minima relaxed in DFT. The minima and tops given here were then relaxed in r²SCAN+rVV10, with every atom free and the cell fixed, the tops by a climbing elastic band. The atom was also dropped into the widest channel in r²SCAN+rVV10 itself. The path is the lowest over all those hops, which may be joined through copies by symmetry. Hops that looked far lower than the highest weren't climbed. No path was tried on which the atom stays behind in place of one of the sheet's, so a lower route may exist. The landings and the path were chosen on the coarser k-mesh. In choosing the deepest minimum, one more within 0.15 eV of the lowest was also compared on the finer one.", "lab_check": "The barriers are unchecked, as we found no measured one for a metal's passage through a known opening. Against related measurements, mostly on supported sheets or bulk crystals, r²SCAN+rVV10 missed two of our marks. Taking a top under the free atom's energy plus 0.3 eV as passable, it gave 4 of 5 reported outcomes (3 of them inferred with DFT's help), but not the only one that was blocked, Au at bilayer silica. For K on graphene it gave a binding 46% (0.46 eV) stronger, and a height just over 7% lower, than those on graphite, against marks of 25% and 7%. It met our marks on 6 bond lengths in graphene's holes (1.2% off on average; 4 are EXAFS fits of N-doped carbon powders) and on adatoms' sites and magnetism (5 of 6 right, but not Co's site).", "known_errors": "The search can miss a lower path or minimum. A second one, with other random starts and twice the effort, moved 5 of 58 random cases' barriers by over 0.1 eV: one down by 0.4 eV (53%), and four up by 8 to 14%. Another learned potential led DFT to a barrier over 0.1 eV lower in 2 of 27 (by 4 to 5%), and to such a deeper minimum in 1 of 28 (by 7% of its binding). Cells about twice as large moved 10 barriers by 0.05 eV on average (1.5% of their mean, but 45% of the smallest), and their binding energies by up to 7%, though the cases that depend most on the k-mesh weren't among them. In 4 cases VASP, on the same structures, differed by up to 0.02 eV in the barrier (at most 8%) and up to 0.13 eV in the binding energy (29% of that one).", "definitions": "A minimum counts if the guest has pulled none of the sheet's atoms from its place and lies within 3.4 Å of the defect's axis, or else only where no other was found. A landing is the lowest such one that an atom dropped from that side relaxed into, which can lie within the sheet, or at which the proposed paths stopped at over 1.9 Å from the middle on that side, if the way from there has the same top. A barrier is the path's top over that landing, so it leaves out the energy to get away again afterwards. The binding energy is the free atom's and the empty sheet's, less that of the deepest minimum that counts, which needn't lie on the path. A height is over the sheet's middle plane, as that lies about the atom. The solid metal is hcp Re.", "empty_sheet": {"cell": "Ti16S31", "unstrained_lattice_constant_A": 3.411, "faces_are_alike": false, "widest_straight_channel_radius_to_the_nuclei_A": 1.9, "cell_moment_muB": {"r²SCAN+rVV10": 1.98, "HSE06+rVV10": 2.0, "rev-vdW-DF2": 1.12, "RPBE": 1.4}, "work_function_of_the_upper_face_eV": 5.68, "about": "This is the lowest form that was found from starts near the plain cut. One whose atoms have hopped to other sites could be lower.", "largest_move_as_the_opening_relaxed_A": 0.4}, "free_atom_moment_muB": {"r²SCAN+rVV10": 5.0, "HSE06+rVV10": 5.0, "rev-vdW-DF2": 5.0, "RPBE": 5.0}, "outcome": "A trap lies on the path, out of which the atom has to climb about 1.5 eV in r²SCAN+rVV10, more than the barrier from above.", "energies": {"barrier_from_above_eV": {"r²SCAN+rVV10": 0.56, "HSE06+rVV10": 0.3, "rev-vdW-DF2": 0.49, "RPBE": 0.62}, "barrier_from_below_eV": {"r²SCAN+rVV10": 1.13, "HSE06+rVV10": 0.62, "rev-vdW-DF2": 1.07, "RPBE": 1.11}, "binding_energy_eV": {"r²SCAN+rVV10": 5.45, "HSE06+rVV10": 5.16, "rev-vdW-DF2": 5.82, "RPBE": 4.86}, "top_over_the_free_atom_eV": {"r²SCAN+rVV10": -3.8, "HSE06+rVV10": -3.54, "rev-vdW-DF2": -4.26, "RPBE": -3.22}, "top_over_the_deepest_minimum_eV": {"r²SCAN+rVV10": 1.66, "HSE06+rVV10": 1.63, "rev-vdW-DF2": 1.55, "RPBE": 1.64}, "deepest_minimum_over_the_solid_metal_eV": {"r²SCAN+rVV10": 2.51}, "top_over_the_solid_metal_eV": {"r²SCAN+rVV10": 4.17}, "deepest_minimum_over_an_adatom_on_the_perfect_sheet_eV": {"r²SCAN+rVV10": -0.59, "HSE06+rVV10": -0.87, "rev-vdW-DF2": -0.54, "RPBE": -0.55}, "top_over_an_adatom_on_the_perfect_sheet_eV": {"r²SCAN+rVV10": 1.07, "HSE06+rVV10": 0.75, "rev-vdW-DF2": 1.01, "RPBE": 1.09}}, "agreement": {"barrier_from_above": "The 4 functionals span 0.32 eV (57% of r²SCAN+rVV10's value), and agree on the sign.", "binding_energy": "The 4 functionals span 0.96 eV (18% of r²SCAN+rVV10's value), and agree on the sign.", "top_over_the_free_atom": "The 4 functionals span 1.04 eV (27% of r²SCAN+rVV10's value), and agree on the sign."}, "landing_from_above": {"height_A": 1.56, "nearest_neighbours_A": {"S": [2.31, 2.44, 2.44], "Ti": [2.4, 2.72, 2.74]}, "guest_hirshfeld_moment_muB": 0.68, "guest_bader_charge_e": 0.07, "sheet_bonds_opened": ["S–Ti from 2.37 to 3.59 Å"], "largest_move_of_a_sheet_atom_A": 0.85, "cell_moment_muB": {"r²SCAN+rVV10": 1.0, "HSE06+rVV10": 1.0, "rev-vdW-DF2": 0.99, "RPBE": 1.0}, "work_function_of_the_upper_face_eV": 5.63}, "landing_from_below": {"height_A": -1.61, "nearest_neighbours_A": {"S": [2.23, 2.23, 2.23], "Ti": [2.65, 2.65, 2.65]}, "guest_hirshfeld_moment_muB": 0.66, "guest_bader_charge_e": 0.26, "largest_move_of_a_sheet_atom_A": 0.44, "cell_moment_muB": {"r²SCAN+rVV10": 1.96, "HSE06+rVV10": 2.0, "rev-vdW-DF2": 0.0, "RPBE": 0.0}, "work_function_of_the_upper_face_eV": 5.63}, "deepest_minimum": {"height_A": 1.0, "nearest_neighbours_A": {"S": [2.25, 2.29, 2.32, 2.47], "Ti": [2.39, 2.77, 2.81]}, "guest_hirshfeld_moment_muB": 0.01, "guest_bader_charge_e": 0.53, "sheet_bonds_opened": ["S–Ti from 2.45 to 4.21 Å", "S–Ti from 2.37 to 3.93 Å"], "largest_move_of_a_sheet_atom_A": 3.38, "cell_moment_muB": {"r²SCAN+rVV10": 1.0, "HSE06+rVV10": 1.0, "rev-vdW-DF2": 0.95, "RPBE": 0.98}, "work_function_of_the_upper_face_eV": 5.6}, "top_of_the_path": {"height_A": -0.02, "nearest_neighbours_A": {"S": [2.23, 2.43, 2.44, 2.55, 2.68], "Ti": [2.56, 2.63, 2.67]}, "guest_hirshfeld_moment_muB": 0.31, "guest_bader_charge_e": 0.63, "sheet_bonds_opened": ["S–Ti from 2.41 to 3.85 Å", "S–Ti from 2.41 to 3.65 Å"], "largest_move_of_a_sheet_atom_A": 0.93, "cell_moment_muB": {"r²SCAN+rVV10": 1.0, "HSE06+rVV10": 1.0, "rev-vdW-DF2": 0.55, "RPBE": 0.81}, "work_function_of_the_upper_face_eV": 5.54, "energy_of_bending_the_sheet_alone_eV": 4.0}, "path": {"about": "From above to below, in r²SCAN+rVV10, without the finer mesh. Energies count from the landing from above, and the images' include the smearing's entropy.", "steps": [{"minimum_eV": 0.0, "height_A": 1.56, "nearest_neighbours_A": {"S": [2.31, 2.44, 2.44], "Ti": [2.4, 2.72, 2.74]}}, {"hop": "climbed", "top_eV": 0.12, "images_height_A": [1.56, 1.57, 1.61, 1.65, 1.67], "images_eV": [0.0, 0.07, 0.12, 0.05, 0.03], "images_cell_moment_muB": [1.0, 1.0, 1.0, 3.0, 3.0]}, {"minimum_eV": 0.04, "height_A": 1.67, "nearest_neighbours_A": {"S": [2.19, 2.28, 2.41], "Ti": [2.4, 2.73]}}, {"hop": "climbed", "top_eV": 0.13, "images_height_A": [1.67, 1.43, 1.14, 1.07, 1.06], "images_eV": [0.03, 0.13, -0.42, -0.67, -0.69], "images_cell_moment_muB": [3.0, 3.0, 3.0, 3.0, 1.0]}, {"minimum_eV": -0.68, "height_A": 1.06, "nearest_neighbours_A": {"S": [2.3, 2.34, 2.42, 2.49], "Ti": [2.5, 2.68, 2.95]}}, {"hop": "climbed", "top_eV": 0.38, "images_height_A": [1.06, 0.81, 1.06, 1.03, 1.19, 1.03, 0.29, 0.37, 0.46], "images_eV": [-0.69, 0.09, -0.77, -0.61, -0.14, 0.38, 0.18, -0.08, -0.42], "images_cell_moment_muB": [1.0, 3.0, 3.0, 3.0, 1.0, 1.0, 1.0, 3.0, 3.0], "its_dips_relaxed": [{"minimum_eV": -0.93, "height_A": 1.11, "nearest_neighbours_A": {"S": [2.29, 2.33, 2.34, 2.44, 2.61], "Ti": [2.5, 2.77, 2.84]}}]}, {"minimum_eV": -0.42, "height_A": 0.46, "nearest_neighbours_A": {"S": [2.32, 2.34, 2.38, 2.41, 2.44], "Ti": [2.62, 2.78, 2.78, 3.06]}}, {"hop": "climbed", "top_eV": 0.26, "images_height_A": [0.46, 0.39, 0.33, 0.36, 0.36, 0.16, 0.34, 0.26, 0.21], "images_eV": [-0.42, -0.28, -0.14, -0.1, -0.09, -0.02, 0.25, 0.17, 0.13], "images_cell_moment_muB": [3.0, 3.0, 3.0, 3.0, 3.0, 3.0, 1.0, 1.0, 1.0]}, {"minimum_eV": 0.14, "height_A": 0.21, "nearest_neighbours_A": {"S": [2.18, 2.34, 2.36, 2.37], "Ti": [2.56, 2.59, 2.63]}}, {"hop": "climbed", "top_eV": 0.56, "images_height_A": [0.21, 0.15, 0.12, 0.1, 0.04, -0.02, -0.02], "images_eV": [0.13, 0.16, 0.22, 0.33, 0.51, 0.56, 0.55], "images_cell_moment_muB": [1.0, 1.0, 1.0, 0.9, 1.0, 1.0, 1.0]}, {"minimum_eV": 0.55, "height_A": -0.02, "nearest_neighbours_A": {"S": [2.22, 2.48, 2.48, 2.5, 2.51], "Ti": [2.62, 2.63, 2.68]}}, {"hop": "climbed", "top_eV": 0.56, "images_height_A": [-0.02, -0.02, 0.07, -0.56, -0.87], "images_eV": [0.55, 0.56, 0.38, 0.23, -0.11], "images_cell_moment_muB": [1.0, 1.0, 3.0, 3.0, 3.0]}, {"minimum_eV": -0.11, "height_A": -0.87, "nearest_neighbours_A": {"S": [2.16, 2.33, 2.37, 2.43], "Ti": [2.55, 2.66, 2.94]}}, {"hop": "climbed", "top_eV": 0.41, "images_height_A": [-0.87, -0.94, -1.3, -1.43, -1.61], "images_eV": [-0.11, 0.41, -0.6, -0.45, -0.57], "images_cell_moment_muB": [3.0, 1.0, 0.9, 1.0, 2.0], "its_dips_relaxed": [{"minimum_eV": -0.63, "height_A": -1.31, "nearest_neighbours_A": {"S": [2.17, 2.38, 2.38], "Ti": [2.5, 2.51, 3.11, 3.22]}}]}, {"minimum_eV": -0.57, "height_A": -1.61, "nearest_neighbours_A": {"S": [2.23, 2.23, 2.23], "Ti": [2.65, 2.65, 2.65]}}], "crosses_this_far_from_the_axis_A": 1.3, "higher_paths_tops_eV": [0.88, 0.88]}, "structures": {"about": "Cartesian positions in Å, from r²SCAN+rVV10, of the guest and of 24 of the sheet's atoms about its way.", "cell": [[13.645, 0.0, 0.0], [-6.822, 11.817, 0.0], [0.0, 0.0, 17.0]], "empty": ["Ti -1.99 1.11 -0.25", "S -1.68 -0.97 -1.39", "Ti -3.43 4.00 0.07", "S -1.72 2.87 1.35", "S -3.55 2.06 -1.51", "Ti -0.02 -2.27 -0.25", "S 1.62 -2.92 1.35", "S 0.01 -4.10 -1.51", "Ti 2.00 1.15 -0.21", "S 3.35 0.04 1.37", "S 1.65 -0.95 -1.35", "Ti 0.01 3.92 -0.02", "S 1.71 2.89 1.37", "S 0.00 1.90 -1.35", "S -0.01 5.89 1.42", "S -1.72 4.93 -1.38", "Ti 3.41 -1.94 -0.01", "Ti 3.46 4.02 0.05", "S 3.56 2.05 -1.51", "S 1.72 4.94 -1.39", "Ti -5.21 0.97 0.05", "S -3.34 0.03 1.36", "Ti -3.42 -1.97 0.00", "S -1.64 -2.91 1.36"], "landing_from_above": ["Re 0.64 1.41 1.24", "Ti -1.56 1.01 -0.30", "S -1.70 -1.04 -1.51", "Ti -3.32 3.83 0.14", "S -1.44 2.67 1.45", "S -3.47 2.04 -1.37", "Ti -0.03 -2.25 -0.31", "S 1.58 -2.90 1.34", "S 0.01 -4.16 -1.46", "Ti 1.57 0.95 -0.92", "S 2.74 0.16 1.15", "S 1.66 -1.23 -1.72", "Ti 0.15 3.79 -0.03", "S 1.80 3.35 1.73", "S -0.19 2.15 -1.95", "S 0.01 5.89 1.46", "S -1.69 4.92 -1.28", "Ti 3.33 -1.93 -0.01", "Ti 3.37 3.95 0.06", "S 3.52 2.15 -1.51", "S 1.76 4.95 -1.36", "Ti -5.05 0.94 0.14", "S -3.25 -0.01 1.34", "Ti -3.42 -1.95 -0.04", "S -1.62 -2.87 1.33"], "landing_from_below": ["Re 0.00 0.01 -1.76", "Ti -1.88 1.09 -0.24", "S -1.92 -1.11 -1.64", "Ti -3.42 3.99 0.08", "S -1.68 2.84 1.34", "S -3.52 2.04 -1.49", "Ti 0.00 -2.17 -0.25", "S 1.62 -2.88 1.33", "S 0.00 -4.07 -1.50", "Ti 1.88 1.09 -0.24", "S 3.31 0.03 1.33", "S 1.93 -1.11 -1.64", "Ti 0.00 4.02 0.02", "S 1.68 2.84 1.34", "S 0.00 2.23 -1.64", "S 0.00 5.88 1.49", "S -1.74 4.97 -1.36", "Ti 3.48 -2.02 0.03", "Ti 3.42 3.99 0.08", "S 3.52 2.04 -1.49", "S 1.74 4.97 -1.36", "Ti -5.17 0.98 0.07", "S -3.31 0.03 1.33", "Ti -3.48 -2.02 0.03", "S -1.62 -2.88 1.33"], "deepest_minimum": ["Re 1.05 1.45 0.81", "Ti -1.73 1.22 0.48", "S -0.24 -0.28 1.59", "Ti -3.46 3.96 0.04", "S -1.83 3.15 1.67", "S -3.30 1.90 -1.26", "Ti 0.23 -2.08 0.05", "S 1.80 -3.02 1.34", "S -0.07 -3.96 -1.40", "Ti 2.18 0.75 -1.18", "S 3.14 0.14 0.89", "S 1.49 -1.36 -1.82", "Ti 0.02 3.93 0.16", "S 1.78 3.37 1.73", "S -0.10 1.81 -1.17", "S -0.07 6.01 1.45", "S -1.74 4.83 -1.40", "Ti 3.44 -2.11 -0.29", "Ti 3.31 3.85 -0.08", "S 3.72 2.26 -1.89", "S 1.60 4.85 -1.42", "Ti -5.06 0.96 0.03", "S -3.52 -0.09 1.49", "Ti -3.75 -2.13 0.21", "S -1.75 -2.89 1.21"], "top_of_the_path": ["Re -0.02 1.33 -0.17", "Ti -2.59 1.08 0.28", "S -1.43 -0.53 -0.83", "Ti -3.56 4.05 -0.20", "S -1.43 2.81 1.16", "S -3.64 1.95 -1.49", "Ti 0.07 -2.28 0.11", "S 1.73 -2.98 1.55", "S 0.00 -3.94 -1.38", "Ti 2.49 1.01 0.25", "S 3.70 -0.14 1.71", "S 1.55 -0.67 -1.02", "Ti 0.01 3.97 -0.58", "S 1.53 2.89 1.12", "S 0.10 2.31 -2.18", "S 0.00 5.81 1.16", "S -1.87 4.98 -1.66", "Ti 3.53 -2.07 0.16", "Ti 3.52 4.01 -0.15", "S 3.62 1.95 -1.48", "S 1.90 5.01 -1.66", "Ti -5.39 0.95 0.04", "S -3.77 -0.14 1.75", "Ti -3.61 -2.07 0.28", "S -1.69 -2.93 1.51"]}, "run_times": ["relaxation with r²SCAN+rVV10 in our DFT code (3 atoms): 6 s on 8 vCPUs (AMD EPYC).", "starting structures, relaxed by the learned potential PET-MAD-S 1.6 (47 atoms): 35 s on 4 vCPUs (AMD EPYC).", "r²SCAN+rVV10 relaxations in our DFT code, with searches for lower electronic states, 45 runs (47 to 48 atoms): 149 to 1,439 s each on 16 vCPUs (AMD EPYC, AMD EPYC 9755, Intel Xeon).", "a search for resting places and paths, by the learned potential PET-MAD-S 1.6 (48 atoms): 2,077 s on 8 vCPUs (Intel Xeon).", "r²SCAN+rVV10 climbing elastic band in our DFT code, with a search for lower electronic states at its top, 20 runs (48 atoms): 1,046 to 4,449 s each on 16 vCPUs (AMD EPYC, AMD EPYC 9755, Intel Xeon).", "single points in our DFT code, with searches for lower electronic states, by r²SCAN+rVV10, rev-vdW-DF2, RPBE, 7 runs (1 to 48 atoms): 47 to 1,798 s each on 16 vCPUs (AMD EPYC, Intel Xeon, Intel Xeon 6975P-C, Intel Xeon Platinum 8488C).", "HSE06+rVV10 single point in our DFT code, started from r²SCAN+rVV10's, with searches for lower electronic states, 4 runs (48 atoms): 30 to 71 s each on one H100.", "single points in our DFT code, with searches for lower electronic states, by r²SCAN+rVV10 (47 atoms): 356 s on 16 vCPUs (AMD EPYC 9755).", "HSE06+rVV10 single point in our DFT code, started from r²SCAN+rVV10's, with searches for lower electronic states, 2 runs (1 to 47 atoms): 14 to 47 s each on one H200.", "r²SCAN+rVV10 relaxation of the solid metal in our DFT code (2 atoms): 32 s on 8 vCPUs (AMD EPYC)."]}